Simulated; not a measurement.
{"formula": "Bi(BF4)3", "space_group": "P6_3/m", "property": "phonon spectrum", "method": {"name": "harmonic phonons by finite displacements in r²SCAN", "program": "The DFT code for the forces and phonopy 4.13 for the interpolation, with our own scripts for the force constants and sums", "known_error": "In our tests of r²SCAN on insulators without moments, the highest optical frequency at Γ, without any longitudinal shift, was typically 1.3% from the measured one (91 crystals) and the entropy at 298 K 1.2% (62), with nine in ten within about 6 and 4%, but one soft polar mode was 30% too low."}, "notes": ["The force constants are from frozen waves at 4 distinct wavevectors, on a superlattice that is at least 11 Å across.", "The LO–TO splitting is from Born charges and ε∞ found by perturbation theory with r²SCAN.", "The sums over the modes are given whether or not the crystal survives to each temperature, and leave out anharmonicity and thermal expansion.", "An instability between the calculated wavevectors could be missed, as could a weak one to a uniform strain.", "The Debye temperature is that of a Debye spectrum with the same mean frequency, and can lie far from the usual one, which rests on the sound waves.", "The dispersion's lines are in the reciprocal axes of the conventional cell, and run from Γ up to the wave that doubles the primitive cell. A point with * is interpolated, which is least sure for the lowest branches, and can make a real mode imaginary. At ζ = 0 the longitudinal modes have their shift for that direction. Only the lowest and the highest modes are listed, and … stands for the rest.", "The vibrations are calculated without spin–orbit coupling, which can shift them with such heavy atoms.", "The remaining notes are on the crystal's structure and ground state.", "Without spin–orbit coupling, the gap in r²SCAN of a compound of Pb, Bi or Po can be far wider than the real one, as it is in PbTe and Bi₂Te₃.", "With spin–orbit coupling a gap in r²SCAN is usually too narrow, so it needn't be nearer the real one than the gap without."], "structure": {"cell": {"a": 8.947, "c": 5.754}, "sites": [["Bi", "2c", "1/3", "2/3", 0.25], ["B", "6h", 0.3836, 0.0923, 0.25], ["F", "6h", 0.0245, 0.4738, 0.25], ["F", "6h", 0.2123, 0.0115, 0.25], ["F", "12i", 0.2018, 0.7456, 0.5515]], "relaxed_in": "r²SCAN", "starting_structure": "a guess, made by putting other elements into another crystal's structure, and relaxing or resizing it with learned potentials"}, "values": {"has_imaginary_modes": false, "highest_frequency_cm-1": 1337, "optical_frequencies_at_gamma_cm-1": [56, 56, 57, 65, 65, 70, 70, 72, 94, 94, 98, 98, 101, 103, 103, 119, 122, 122, 126, 131, 131, 132, 132, 140, 140, 140, 142, 142, 148, 155, 157, 163, 163, 166, 166, 180, 180, 192, 192, 338, 338, 339, 345, 345, 349, 353, 353, 353, 356, 358, 358, 497, 497, 499, 499, 505, 507, 508, 509, 517, 517, 518, 518, 520, 523, 523, 524, 524, 544, 752, 752, 757, 757, 758, 780, 870, 872, 872, 876, 887, 887, 889, 889, 909, 920, 920, 1000, 1260, 1260, 1271, 1271, 1285, 1335], "frequencies_at_zone_boundary_cm-1": {"M": [20, 38, 43, 46, 46, 52, 55, 69, 75, 77, 82, 92, 98, 99, 100, 100, 104, 108, 109, 109, 121, 125, 125, 130, 131, 133, 137, 138, 143, 148, 151, 152, 160, 162, 165, 169, 172, 175, 187, 191, 191, 199, 338, 339, 339, 344, 348, 350, 352, 353, 354, 355, 356, 358, 497, 498, 500, 501, 506, 507, 507, 508, 516, 516, 518, 518, 519, 522, 524, 524, 532, 539, 754, 755, 758, 761, 767, 769, 864, 871, 878, 885, 888, 889, 898, 898, 907, 919, 988, 1001, 1258, 1268, 1270, 1288, 1309, 1337], "L": [37, 37, 43, 43, 68, 68, 74, 74, 76, 76, 93, 93, 96, 96, 100, 100, 113, 113, 118, 118, 119, 119, 120, 120, 129, 129, 133, 133, 143, 143, 145, 145, 149, 149, 155, 155, 174, 174, 183, 183, 196, 196, 343, 343, 343, 343, 346, 346, 352, 352, 354, 354, 357, 357, 498, 498, 499, 499, 506, 506, 511, 511, 512, 512, 522, 522, 523, 523, 524, 524, 540, 540, 753, 753, 759, 759, 761, 761, 866, 866, 875, 875, 882, 882, 890, 890, 912, 912, 1059, 1059, 1263, 1263, 1273, 1273, 1292, 1292], "A": [45, 45, 45, 45, 69, 69, 74, 74, 74, 74, 93, 93, 93, 93, 95, 95, 119, 119, 119, 119, 124, 124, 124, 124, 125, 125, 129, 129, 144, 144, 144, 144, 146, 146, 175, 175, 175, 175, 180, 180, 184, 184, 342, 342, 342, 342, 346, 346, 355, 355, 355, 355, 355, 355, 498, 498, 498, 498, 507, 507, 512, 512, 512, 512, 523, 523, 523, 523, 523, 523, 536, 536, 758, 758, 758, 758, 758, 758, 866, 866, 866, 866, 878, 878, 915, 915, 915, 915, 1054, 1054, 1264, 1264, 1264, 1264, 1296, 1296]}, "dispersion_cm-1": {"(ζ, 0, 0)": {"ζ = 0": [0, 0, 0, 56, 56, 57, 65, 65, 70, 70, 72, 94, 98, 98, 100, 101, 103, 103, 119, 122, 122, 126, "…", 1260, 1260, 1271, 1285, 1316, 1335], "ζ = 1/4*": [14, 24, 28, 49, 52, 56, 60, 69, 70, 72, 80, 92, 98, 99, 100, "…", 1264, 1270, 1286, 1313, 1336], "ζ = 1/2": [20, 38, 43, 46, 46, 52, 55, 69, 75, 77, 82, 92, 98, 99, 100, "…", 1268, 1270, 1288, 1309, 1337]}, "(ζ, ζ, 0)": {"ζ = 0": [0, 0, 0, 56, 56, 57, 65, 65, 70, 70, 72, 94, 98, 98, 100, 101, 103, 103, 119, 122, 122, 126, "…", 1260, 1260, 1271, 1285, 1316, 1335], "ζ = 1/3*": [31, 37, 46, 46, 46, 46, 63, 63, 70, 82, 87, 87, 98, 99, 99, 101, 106, 107, 107, 115, 115, 125, 125, 130, "…", 992, 992, 1261, 1261, 1268, 1301, 1301, 1337], "ζ = 1/2": [20, 38, 43, 46, 46, 52, 55, 69, 75, 77, 82, 92, 98, 99, 100, "…", 1268, 1270, 1288, 1309, 1337]}, "(0, 0, ζ)": {"ζ = 0": [0, 0, 0, 56, 56, 57, 65, 65, 70, 70, 72, 94, 94, 98, 98, 101, 103, 119, 122, 122, 126, 131, 131, 132, 132, "…", 1065, 1260, 1260, 1271, 1271, 1285, 1335], "ζ = 1/4*": [32, 32, 47, 47, 62, 63, 65, 65, 78, 78, 78, 90, 92, 92, 101, 101, 112, 119, 119, 123, 123, 125, 131, 131, 131, "…", 1068, 1261, 1261, 1268, 1268, 1285, 1321], "ζ = 1/2": [45, 45, 45, 45, 69, 69, 74, 74, 74, 74, 93, 93, 93, 93, 95, 95, 119, 119, 119, 119, 124, 124, 124, 124, 125, 125, 129, 129, 144, 144, 144, 144, 146, 146, 175, 175, 175, 175, 180, 180, 184, 184, 342, 342, 342, 342, "…", 878, 878, 915, 915, 915, 915, 1054, 1054, 1264, 1264, 1264, 1264, 1296, 1296]}}, "density_of_states": {"bin_width_cm-1": 100, "percent_of_modes": [16, 28, 0, 12, 4, 15, 0, 6, 8, 3, 2, 0, 5, 1]}, "mean_frequency_cm-1": 433, "mean_frequency_by_element_cm-1": {"Bi": 97, "B": 884, "F": 348}, "debye_temperature_of_the_mean_frequency_K": 831, "widest_gap_cm-1": 208, "branch_groups": [{"branches": 42, "range_cm-1": [0, 205], "kinetic_energy_percent": {"F": 81, "Bi": 14}}, {"branches": 12, "range_cm-1": [338, 358], "kinetic_energy_percent": {"F": 100}}, {"branches": 18, "range_cm-1": [497, 544], "kinetic_energy_percent": {"F": 93}}, {"branches": 6, "range_cm-1": [752, 780], "kinetic_energy_percent": {"F": 96}}, {"branches": 10, "range_cm-1": [862, 928], "kinetic_energy_percent": {"B": 85, "F": 15}}, {"branches": 2, "range_cm-1": [986, 1068], "kinetic_energy_percent": {"B": 79, "F": 21}}, {"branches": 6, "range_cm-1": [1258, 1337], "kinetic_energy_percent": {"B": 74, "F": 26}}], "zero_point_energy_meV_per_atom": 80.5, "vibrational_free_energy_meV_per_atom": {"50 K": 80, "100 K": 77, "200 K": 65, "298 K": 46, "600 K": -47, "1000 K": -222}, "vibrational_entropy_J_per_K_mol_atoms": {"50 K": 2.8, "100 K": 7.7, "200 K": 15.7, "298 K": 22.0, "600 K": 35.9, "1000 K": 47.6}, "isochoric_heat_capacity_J_per_K_mol_atoms": {"50 K": 4.9, "100 K": 9.2, "200 K": 14.2, "298 K": 17.4, "600 K": 22.0, "1000 K": 23.7}, "isochoric_specific_heat_at_298_K_J_per_g_K": 0.593, "mean_on_site_force_constant_N_per_m": {"Bi": 185, "B": 571, "F": 217}, "rms_displacement_along_one_axis_at_298_K_Å": {"Bi": 0.108, "B": 0.116, "F": 0.164}, "rms_displacement_along_one_axis_at_0_K_Å": {"Bi": 0.035, "B": 0.057, "F": 0.072}, "rms_displacement_by_axis_at_298_K_Å": {"Bi": {"c": 0.087, "perpendicular to c": 0.117}, "B": {"c": 0.1, "perpendicular to c": 0.123}, "F": {"c": 0.163, "perpendicular to c": 0.165}}}, "ground_state": {"method": "r²SCAN", "program": "dft", "energy_above_hull_meV_per_atom": 0, "magnetic_order": "none"}, "notes_on_the_results": {"notes": ["The optical frequencies at Γ are without the shift of the longitudinal modes, which takes none above the highest.", "The zone's boundary is listed only where a wave doubles the cell. The softest mode there has 47% of its kinetic energy on F and 47% on Bi, and moves the atoms mostly perpendicular to c."]}, "run_times": {"this_property": ["r²SCAN single point (32 atoms, 48 k-points): 19 s on 4 vCPUs (AMD EPYC).", "r²SCAN single point, 81 runs: from 9 s (32 atoms, 48 k-points) to 42 s (64 atoms, 24 k-points) on 16 vCPUs (AMD EPYC), summing to 38 min.", "r²SCAN DFPT permittivity and Born charges with their ground state (32 atoms, 36 k-points, further k-points of its own for the field's response): 17 s on 16 vCPUs (AMD EPYC).", "phonopy, phonon spectrum and thermal properties from given force constants (32 atoms): 7 s on 4 vCPUs (AMD EPYC).", "phonopy, phonon density of states from given force constants (32 atoms): 4 s on 4 vCPUs (AMD EPYC).", "phonopy, phonon dispersion from given force constants (32 atoms): 2 s on 4 vCPUs (AMD EPYC).", "Together these used 10 vCPU-hours."]}}